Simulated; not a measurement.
{"material": "amorphous In₄₀Ga₃₂Zn₂₈ oxide", "family": "amorphous oxide semiconductors", "design": {"base": "Ga", "second": "In", "second_percent": 40, "third": "Zn", "third_percent": 28, "fourth": null, "fourth_percent": 0}, "nominal_atomic_percent": {"Ga": 13.56, "In": 16.95, "O": 57.63, "Zn": 11.86}, "method": "One cell of this glass, which learned potentials quenched from the melt and DFT then relaxed. One cell's values scatter about the glass's. Springs kept the hot anions from pairing. So fast a quench leaves more disorder than a real glass has, and the composition may really crystallise or unmix. VASP then calculated the cells in r²SCAN+rVV10 at one k-point, without spin. A cell counts as relaxed if no force is over 0.15 eV/Å. A learned potential proposes how the ions follow a strain or a field, and directions in which it slides are pinned. That can leave one cell's modulus a fifth too high. The moduli are Voigt's averages, an upper bound. Neighbours are counted within 1.32 times the cation's usual distance to its three nearest anions, and their means are over the cations. The mean bond length averages each kind of bond's median. The formation energy is from the elements' crystals and molecules, whose runs had their own cutoff and k-meshes, with no correction. The electrons' responses are plain r²SCAN's. ε∞ is from our DFT code, by perturbation theory on a 3×3×3 mesh, with the cells as VASP had relaxed them. The ions' part of κ is VASP's, with Born charges from a finite field at one k-point. The spectrum is VASP's, of independent electrons on a 3×3×3 mesh, with the empty bands raised by HSE06's shift. Tauc's line is fitted where α is 30,000 to 200,000 per cm, and no gap is given where it ends well below the cells' lowest transitions. The index is at 633 nm, from our DFT code's ε∞, with that spectrum's dispersion.", "check_against_measurements": {"summary": "Against measurements on dense films and bulk glasses of oxides and oxynitrides, this method's mean error, and its root-mean-square error in a change, were: density 1% low and 5% (45 cases); Young's modulus 18% low and 21% (29 cases); index 1% high and 3% (34 cases); dielectric constant κ 3% low and 37% (76 cases); Tauc gap 13% low and 23% (31 cases, and 1 with no value). Over amorphous materials of all sorts, they were 1% high and 2% for 50 bond lengths, and 1% high and 13% for 53 coordination numbers. No formation energy or thermal conductivity was compared. Those cases had ε∞ from VASP's finite field at one k-point, so the index and κ with our DFT code's ε∞ haven't been compared with measurements.", "properties": {"density": {"bar": "met", "least_change_taken_as_resolved": "12%"}, "Young's modulus": {"bar": "missed, with an error in a change of 21% (23% among films), against a bar of 11% and 64% for predicting no change", "least_change_taken_as_resolved": "26%"}, "refractive index": {"bar": "missed, with an error in a change of 4.1% among films, against a bar of 3.5% and 19% for predicting no change", "least_change_taken_as_resolved": "7%"}, "dielectric constant κ": {"bar": "missed, with an error in a change of 37% (45% among films), against a bar of 15% and 90% for predicting no change", "least_change_taken_as_resolved": "57%"}, "mean bond length": {"bar": "missed, with an error in a change of 2.7% among films, against a bar of 2% and 22% for predicting no change", "least_change_taken_as_resolved": "4%"}, "mean coordination number": {"bar": "missed, with an error in a change of 13% (15% among films), against a bar of 10% and 69% for predicting no change", "least_change_taken_as_resolved": "17%"}}}, "atoms_in_the_cell": {"Ga": 13, "In": 17, "O": 57, "Zn": 12}, "density_g_per_cm3": 5.998, "youngs_modulus_gpa": 85.13, "mean_coordination": 4.786, "mean_bond_length_angstrom": 2.032, "formation_energy_ev_per_atom": -1.794, "static_dielectric_constant": 13.185, "refractive_index": 2.097, "bulk_modulus_gpa": 76.404, "shear_modulus_gpa": 32.386, "electronic_dielectric_constant": 4.157, "hse06_gap_between_levels_at_gamma_ev": 2.455, "failures": [], "structure_from_the_learned_potential": {"cubic_cell_side_angstrom": 10.849, "positions_angstrom": {"Ga": [[6.366, 10.133, 0.75], [7.784, 8.216, 3.012], [5.048, 1.947, 0.764], [7.692, 0.774, 8.959], [9.301, 10.193, 1.215], [2.11, 4.6, 1.518], [8.263, 3.683, 7.372], [5.195, 5.227, 10.409], [9.187, 10.761, 4.372], [0.553, 8.391, 5.444], [6.92, 8.611, 6.109], [7.325, 5.654, 4.889], [7.987, 2.775, 3.885]], "In": [[10.263, 5.621, 3.181], [3.841, 8.116, 6.251], [0.194, 7.446, 0.108], [2.255, 2.118, 9.931], [7.897, 2.676, 0.653], [7.9, 6.055, 0.484], [0.003, 1.831, 7.948], [2.575, 5.274, 8.707], [4.925, 6.682, 2.771], [5.126, 3.366, 3.707], [2.325, 5.32, 4.925], [6.252, 0.715, 6.191], [4.462, 9.819, 3.3], [3.69, 8.326, 10.37], [2.925, 2.305, 6.536], [9.636, 6.7, 8.153], [1.605, 9.492, 8.132]], "O": [[4.696, 4.596, 8.559], [3.662, 9.074, 8.264], [8.786, 6.887, 2.239], [3.077, 0.462, 3.798], [1.962, 3.344, 8.038], [8.058, 8.14, 7.664], [8.112, 10.271, 5.801], [7.731, 7.502, 4.751], [0.4, 4.626, 4.734], [7.946, 9.324, 0.326], [2.676, 6.329, 6.72], [2.09, 9.3, 6.029], [3.659, 6.328, 10.282], [10.806, 9.184, 1.346], [9.164, 7.275, 10.119], [3.731, 7.908, 4.08], [6.604, 6.335, 9.604], [9.115, 4.35, 0.641], [9.161, 4.76, 8.54], [3.043, 5.594, 2.835], [5.672, 7.361, 6.667], [5.923, 5.782, 1.228], [2.553, 4.062, 10.691], [5.498, 9.761, 5.321], [6.555, 2.392, 5.027], [9.431, 0.295, 8.594], [6.584, 10.483, 8.015], [9.545, 2.675, 6.606], [1.66, 0.647, 8.449], [4.252, 1.401, 9.979], [5.931, 3.424, 10.692], [1.094, 3.256, 2.321], [5.258, 0.307, 1.765], [9.442, 1.686, 4.002], [0.624, 6.031, 9.304], [10.774, 9.944, 4.674], [4.581, 1.405, 7.29], [0.79, 6.066, 1.571], [4.034, 2.879, 2.016], [0.796, 7.148, 4.17], [1.812, 1.006, 0.886], [8.567, 4.554, 4.037], [10.733, 8.347, 7.209], [6.043, 8.521, 2.415], [6.872, 2.756, 2.443], [1.599, 8.781, 10.09], [7.325, 5.046, 6.599], [3.437, 3.529, 4.965], [6.948, 0.964, 10.644], [5.508, 9.257, 10.219], [3.088, 8.782, 1.604], [0.093, 2.585, 9.957], [5.698, 5.333, 4.148], [1.089, 1.598, 5.884], [8.442, 9.933, 2.915], [9.363, 1.164, 1.122], [7.181, 2.383, 8.135]], "Zn": [[1.614, 0.051, 4.887], [4.731, 10.68, 8.742], [0.123, 2.121, 1.087], [7.183, 8.3, 9.474], [9.197, 9.71, 7.388], [5.317, 2.75, 8.756], [10.46, 4.425, 9.965], [5.984, 5.85, 7.767], [1.657, 10.005, 0.935], [2.493, 1.828, 2.584], [2.107, 7.514, 2.753], [10.716, 2.855, 5.017]]}}, "structure_relaxed_by_dft": {"cubic_cell_side_angstrom": 10.803, "positions_angstrom": {"Ga": [[6.312, 10.028, 0.856], [7.811, 8.172, 2.966], [5.094, 1.944, 0.777], [7.646, 0.724, 9.014], [9.254, 10.182, 1.175], [2.194, 4.588, 1.481], [8.211, 3.638, 7.383], [5.184, 5.227, 10.351], [9.148, 10.711, 4.343], [0.537, 8.303, 5.401], [6.9, 8.575, 6.056], [7.336, 5.638, 4.856], [7.934, 2.741, 3.852]], "In": [[10.24, 5.436, 3.018], [3.828, 8.087, 6.227], [0.179, 7.428, 0.093], [2.246, 2.08, 9.894], [7.899, 2.726, 0.642], [7.877, 6.064, 0.441], [0.005, 1.798, 7.926], [2.551, 5.235, 8.646], [4.923, 6.682, 2.767], [5.088, 3.377, 3.685], [2.282, 5.315, 4.895], [6.276, 0.735, 6.237], [4.439, 9.814, 3.337], [3.649, 8.271, 10.346], [2.904, 2.254, 6.467], [9.526, 6.617, 8.111], [1.586, 9.415, 8.086]], "O": [[4.67, 4.579, 8.495], [3.649, 8.998, 8.232], [8.818, 6.864, 2.18], [3.09, 0.533, 3.854], [1.946, 3.3, 7.976], [8.01, 8.086, 7.604], [8.094, 10.252, 5.799], [7.748, 7.483, 4.708], [0.369, 4.592, 4.71], [7.908, 9.326, 0.251], [2.657, 6.304, 6.696], [2.063, 9.248, 5.994], [3.61, 6.276, 10.275], [10.75, 9.16, 1.34], [9.125, 7.269, 10.051], [3.736, 7.906, 4.067], [6.546, 6.369, 9.535], [9.157, 4.387, 0.771], [9.011, 4.692, 8.657], [3.076, 5.58, 2.823], [5.652, 7.297, 6.566], [5.924, 5.789, 1.223], [2.538, 4.026, 10.592], [5.484, 9.751, 5.324], [6.512, 2.39, 5.015], [9.394, 0.276, 8.61], [6.554, 10.372, 8.053], [9.498, 2.654, 6.595], [1.654, 0.606, 8.442], [4.242, 1.402, 9.958], [5.958, 3.451, 10.614], [1.076, 3.319, 2.313], [5.219, 0.321, 1.832], [9.416, 1.678, 3.958], [0.601, 5.996, 9.219], [10.723, 9.84, 4.569], [4.548, 1.369, 7.266], [0.859, 6.064, 1.519], [4.005, 2.933, 1.963], [0.823, 7.055, 4.136], [1.81, 1.031, 0.931], [8.526, 4.516, 3.959], [10.667, 8.269, 7.17], [6.052, 8.522, 2.381], [6.804, 2.731, 2.401], [1.583, 8.752, 10.052], [7.393, 5.072, 6.586], [3.393, 3.515, 4.921], [6.883, 0.991, 10.686], [5.425, 9.251, 10.233], [3.072, 8.768, 1.612], [0.082, 2.56, 9.924], [5.689, 5.327, 4.142], [1.045, 1.534, 5.881], [8.372, 9.927, 2.869], [9.316, 1.201, 1.105], [7.115, 2.287, 8.061]], "Zn": [[1.576, 0.017, 4.827], [4.678, 10.629, 8.734], [0.126, 2.141, 1.109], [7.067, 8.349, 9.369], [9.169, 9.649, 7.391], [5.271, 2.734, 8.719], [10.459, 4.411, 9.961], [5.958, 5.821, 7.7], [1.641, 9.988, 0.94], [2.492, 1.869, 2.611], [2.082, 7.483, 2.709], [10.67, 2.825, 5.007]]}}, "run_times": ["r²SCAN response to a field in our DFT code, 4 runs (97 to 99 atoms): 27 to 30 s each on one H100."]}